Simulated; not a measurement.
{"formula": "Tl3ScF6", "space_group": "Fm-3m", "property": "effective masses", "method": {"name": "r²SCAN without spin–orbit coupling or phonons, as the bare bands' conductivity masses, averaged over each edge's carriers at 300 K", "program": "The DFT code and BoltzTraP2 26.3.1", "known_error": "Without spin–orbit coupling, masses in compounds of Tl, Pb, Bi, Po or At can be far off, and in our tests on two lead chalcogenides were about four times the measured ones or more."}, "notes": ["The distance to the next band is the least at one k-point, among the states within 0.1 eV of the edge.", "Spin–orbit coupling on its heavy atoms can change the masses markedly.", "The remaining notes are on the crystal's structure and ground state.", "The gap of a halide in r²SCAN is typically 25 to 35% too narrow, by our tests.", "With spin–orbit coupling a gap in r²SCAN is usually too narrow, so it needn't be nearer the real one than the gap without."], "caution": "The crystal's structure or ground state is in some doubt; see the notes after the results.", "values": {"electron_mass_mₑ": 0.62, "electron_density_of_states_mass_mₑ": 2.0, "effective_density_of_conduction_states_at_300_K_per_cm3": 7e+19, "conduction_bottom_at": "W", "distance_to_the_next_conduction_band_eV": 0.74, "hole_mass_mₑ": 1.5, "hole_density_of_states_mass_mₑ": 3.7, "effective_density_of_valence_states_at_300_K_per_cm3": 1.8e+20, "valence_top_at": "L", "distance_to_the_next_valence_band_eV": 2.03}, "structure": {"cell": {"a": 9.208}, "sites": [["Tl", "4a", 0, 0, 0], ["Tl", "8c", 0.25, 0.25, 0.25], ["Sc", "4b", 0.5, 0.5, 0.5], ["F", "24e", 0.282, 0, 0]], "relaxed_in": "r²SCAN", "starting_structure": "a calculated one from the Materials Cloud three-dimensional crystals database, as copied in the data set Massive Atomic Diversity"}, "ground_state": {"method": "r²SCAN", "program": "dft", "energy_above_hull_meV_per_atom": 51, "magnetic_order": "none"}, "notes_on_the_results": {"notes": ["The remaining notes are on the crystal's structure and ground state.", "The crystal lies 51 meV per atom above another structure of this formula, one from our own calculations in space group C2/c."]}, "run_times": {"this_property": ["r²SCAN single point with band energies (10 atoms, 4×4×4 k-mesh, bands at 20 k-points): 7 s on 4 vCPUs (AMD EPYC).", "r²SCAN single point with band energies, 4 runs (10 atoms, 4×4×4 k-mesh): from 6 s (bands at 122 k-points) to 12 s (bands at 320 k-points) on 16 vCPUs (AMD EPYC), summing to 36 s.", "BoltzTraP2, band interpolation and Boltzmann transport (10 atoms, 2 bands, 250 irreducible k-points): 4 s on 4 vCPUs (AMD EPYC).", "Together these used 10 vCPU-minutes."]}}